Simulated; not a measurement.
{"formula": "MgSiSe3", "space_group": "P2_1/c", "property": "refractive index and optical absorption", "method": {"name": "r²SCAN+rVV10 by independent particles, moved to HSE06's gap, without excitons, local fields, phonons or spin–orbit coupling", "program": "dft", "known_error": "In our tests on 54 crystals with direct gaps over 1.2 eV, it missed the refractive index measured below the gap by 3% on average, while Abbe numbers were about a quarter too high, and absorption near the edge was often only half the measured."}, "notes": ["The onsets share the error of HSE06's gap. In our tests on 150 semiconductors to which it gave 1 to 4 eV, HSE06 missed the measured gap by 0.3 eV on average, and was up to about 1 eV too narrow in ionic ones.", "Coordinates of k are in the reciprocal axes of the conventional cell.", "The remaining notes are on the crystal's structure and ground state.", "The gap in r²SCAN+rVV10 is typically 20 to 30% too narrow, by our tests."], "structure": {"cell": {"a": 6.73, "b": 6.97, "c": 11.86, "beta": 113.36}, "sites": [["Mg", "4e", 0.2513, 0.152, 0.2311], ["Si", "4e", 0.1336, 0.6069, 0.1225], ["Se", "4e", 0.1204, -0.0046, 0.7979], ["Se", "4e", 0.2184, 0.1546, 0.5248], ["Se", "4e", 0.3786, 0.6652, 0.6407]], "relaxed_in": "r²SCAN+rVV10", "starting_structure": "a calculated one from the Alexandria database"}, "values": {"refractive_index_at_long_wavelengths": 2.39, "electronic_permittivity": 5.7, "refractive_index_at_589_nm": 2.53, "refractive_index_at_589_nm_by_polarisation": {"at 26° from c": 2.5, "along b": 2.51, "at 49° from a": 2.57}, "birefringence_at_long_wavelengths": 0.051, "birefringence_at_589_nm": 0.075, "abbe_number": 12, "onset_of_direct_absorption_at_1_per_μm_eV": 3.17, "onset_above_band_gap_eV": 0.4, "onset_of_direct_absorption_at_10_per_μm_eV": 3.45, "direct_absorption_at_589_nm_per_μm": 0, "efficiency_of_an_ideal_solar_cell_0.5_μm_thick_by_direct_absorption_percent": 3.3}, "ground_state": {"method": "r²SCAN+rVV10", "program": "dft", "energy_above_hull_meV_per_atom": 94, "magnetic_order": "none"}, "notes_on_the_results": {"notes": ["Every transition is moved up by 0.54 eV, which makes the least direct gap 2.93 eV, as in HSE06. The band gap in HSE06 is 2.77 eV, and without phonons nothing is absorbed between the two.", "The transition across r²SCAN+rVV10's least direct gap, at a point near k = (0.03, 0.18, −0.06), is weak: its Kane energy 2|p|²/m is 0.02 eV, as a mean over polarisations. The first transition at that point whose mean Kane energy is 1 eV or more lies 0.96 eV higher.", "Some polarisation reaches 1 per μm at 3.09 eV, and at 3.23 eV all of them do, a spread of 0.14 eV. The first polarisation lies at 8° from a and the last at 27° from c, 48° apart.", "Up to 10 eV, the mean ε₂, smoothed by 0.1 eV, has a peak of 9.4 at 6.3 eV.", "Sunlight (AM1.5G) offers 3.4 mA/cm² above the band gap of 2.77 eV, of which a film 500 nm thick on a mirror, with no reflection at its front, absorbs 1.5 by direct transitions. With only the radiative loss of a perfect absorber with that gap, a film's efficiency would be 3.3%."]}, "run_times": {"this_property": ["HSE06 single point with band energies (20 atoms, 24 k-points, bands at 6 k-points): 30 s on 32 vCPUs (AMD EPYC).", "r²SCAN+rVV10 single point with independent-particle optics (20 atoms, 36 k-points, 18-point k-mesh for the optics, 217 bands, k·p interpolation between the k-points): 40 s on 16 vCPUs (AMD EPYC).", "r²SCAN+rVV10 single point with independent-particle optics (20 atoms, 36 k-points, 1 k-point for the optics, 36 empty bands): 23 s on 16 vCPUs (AMD EPYC).", "Together these used 33 vCPU-minutes."]}}